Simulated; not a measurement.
{"formula": "K2BaNpO5", "space_group": "Immm", "property": "band gap", "method": {"name": "HSE06, without phonons or spin–orbit coupling", "program": "dft", "known_error": "We have no test on such magnets, and in our tests on four magnetic dioxides of actinides HSE06 missed the measured gap by 0.3 eV on average."}, "notes": ["Whether the gap is direct is judged in the zone of the magnetic cell, which is twice as large as the crystal's primitive cell and folds its bands.", "Spin–orbit coupling, which is left out, splits a partly filled f shell, and may change this gap markedly.", "The remaining notes are on the crystal's structure and ground state.", "A partly filled 5f shell has several states in r²SCAN, and a calculation can end in one that is up to 0.1 eV per atom above the lowest, with another gap and another ranking of the magnetic orders.", "The ground state's moments on neptunium are the spins alone, without the orbital moments that spin–orbit coupling brings. The real moments on neptunium, and their order, may be quite different, or they may vanish.", "r²SCAN puts the filled 5f levels of neptunium too high and the empty ones too low, so the real gap may be much wider than r²SCAN's, as it was by 1.5 to 2 eV in our tests of three dioxides.", "r²SCAN can choose the wrong magnetic order, or give one to a crystal that really has none."], "values": {"band_gap_eV": 4.06, "gap_type": "direct", "least_direct_gap_eV": 4.06, "band_gap_with_spin_orbit_eV": null}, "structure": {"cell": {"a": 4.262, "b": 6.047, "c": 12.705}, "sites": [["K", "4i", 0, 0, 0.2796], ["Ba", "2b", 0, 0.5, 0.5], ["Np", "2d", 0.5, 0, 0.5], ["O", "2c", 0.5, 0.5, 0], ["O", "8l", 0, 0.2593, 0.1103]], "relaxed_in": "r²SCAN", "starting_structure": "a calculated one from the Alexandria database"}, "ground_state": {"method": "r²SCAN", "program": "dft", "energy_above_hull_meV_per_atom": 11, "band_gap_eV": 2.02, "band_gap_with_spin_orbit_eV": 1.65, "magnetic_order": "antiferromagnetic"}, "notes_on_the_results": {"notes": ["HSE06 with spin–orbit coupling isn't set up here for magnets. The change that the coupling makes in r²SCAN would leave a gap of 3.69 eV, but what it does to this partly filled shell there needn't hold in HSE06."]}, "run_times": {"this_property": ["HSE06 single point with band energies, 2 runs (18 atoms, 3×3×3 k-mesh, bands at 5 k-points, spin-polarised): 4.9 to 6.6 min each on 16 vCPUs.", "PBEsol+U single point, 2 runs (18 atoms, 8 k-points, spin-polarised): 16 s each on 4 vCPUs (Intel Xeon).", "PBEsol+U search for the lowest filling of the orbitals (18 atoms, 8 k-points, spin-polarised, light settings): 11 s on 4 vCPUs (Intel Xeon).", "Together these used 3.1 vCPU-hours."]}}